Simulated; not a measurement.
{"series": "Wet etching by water, with 3 further water molecules: GeH₂(OH) bound to a chalcogen", "what_changes": "the group that leaves", "about": "These values are gathered from the members' own records, and the series may have further members that aren't given here. A pair of members is compared in the methods that have both. The methods disagree on it if two put it in opposite orders, each by more than any stated margin, and it's otherwise too close to tell if one is within that margin. Signs are counted likewise. A percentage is null where the mean size is within the margin. Agreement between methods doesn't show that they're right.", "quantities": [{"quantity": "the free-energy barrier at 25 °C, in kJ/mol, as the largest rise from the separate reactants, their complex or an intermediate", "methods_and_checks": ["Each cluster is a free molecule, whose name gives the bond that breaks after a dash, or as atoms 1 and 2 of its SMILES, and one step's rate isn't a film's etch rate. The functionals' values are def2-TZVPD single points by PySCF 2.15.1, in SMD water unless another continuum is named, on B3LYP-D4's structures, which a learned potential proposed, and with B3LYP-D4's vibrations. Any CCSD(T) is Psi4 1.11's DLPNO, with MP2's correction to the basis limit and ωB97M-V's solvation. The separate reactants are the cluster alone, and the etchant with its waters, each at 1 mol/L but for water, which is pure. Every method's barrier is along the path whose top is the lowest found by ωB97M-V, though it may start from a minimum beside that path, and every method's highest free energy is on that same path, which needn't be the lowest by the other methods. These calculations missed their check against measurements. ωB97M-V's barriers are 13 kJ/mol (17%) off on average for molecules in water, and order 49 of 53 clearly different pairs rightly, but its differences are about as far off as the measured ones are large. Against films' etch rates it's 27 kJ/mol (30%) off for Si, Ge and their compounds, and 44 (54%) too low for metals' oxides. It orders only 24 of 35 clear pairs of films rightly, and wrongly makes nitride faster than silica in dilute HF, and Ge slower than Si in H₂O₂."], "members": [{"member": "GeH₂(OH)–SGeH₃", "note": "Associative. Its record lists a doubt.", "ωB97M-V": 92.7, "PBE0-D3(BJ)": 82.9, "r²SCAN-D4": 77.3, "LC-ωPBE-D3(BJ)": 94.1, "ωB97M-V in C-PCM": 90.8}, {"member": "GeH₂(OH)–SeGeH₃", "note": "Direct.", "ωB97M-V": 74.2, "PBE0-D3(BJ)": 67.8, "r²SCAN-D4": 62.9, "LC-ωPBE-D3(BJ)": 74.2, "ωB97M-V in C-PCM": 79.9}, {"member": "GeH₂(OH)–TeGeH₃", "note": "Direct.", "ωB97M-V": 67.7, "PBE0-D3(BJ)": 60.8, "r²SCAN-D4": 55.9, "LC-ωPBE-D3(BJ)": 66.4, "ωB97M-V in C-PCM": 70.4}], "agreement": {"margin": 4.0, "all methods": {"on_each_member's_sign": {"agree": 3, "disagree": 0}, "on_each_pair's_order": {"agree": 3, "disagree": 0}}, "PBE0-D3(BJ) against ωB97M-V": {"on_each_member's_sign": {"agree": 3, "disagree": 0}, "on_each_pair's_order": {"agree": 3, "disagree": 0}, "mean_difference": -7.7, "mean_absolute_difference_as_percent_of_the_mean_size": 9.8, "mean_absolute_difference_in_changes_between_members_as_percent_of_their_mean_size": 13.6}, "r²SCAN-D4 against ωB97M-V": {"on_each_member's_sign": {"agree": 3, "disagree": 0}, "on_each_pair's_order": {"agree": 3, "disagree": 0}, "mean_difference": -12.8, "mean_absolute_difference_as_percent_of_the_mean_size": 16.4, "mean_absolute_difference_in_changes_between_members_as_percent_of_their_mean_size": 16.4}, "LC-ωPBE-D3(BJ) against ωB97M-V": {"on_each_member's_sign": {"agree": 3, "disagree": 0}, "on_each_pair's_order": {"agree": 3, "disagree": 0}, "mean_difference": 0.0333, "mean_absolute_difference_as_percent_of_the_mean_size": 1.2, "mean_absolute_difference_in_changes_between_members_as_percent_of_their_mean_size": 10.8}, "ωB97M-V in C-PCM against ωB97M-V": {"on_each_member's_sign": {"agree": 3, "disagree": 0}, "on_each_pair's_order": {"agree": 3, "disagree": 0}, "mean_difference": 2.17, "mean_absolute_difference_as_percent_of_the_mean_size": 4.4, "mean_absolute_difference_in_changes_between_members_as_percent_of_their_mean_size": 30.4}}}, {"quantity": "the path's highest free energy above the separate reactants at 25 °C, in kJ/mol", "methods_and_checks": ["Each cluster is a free molecule, whose name gives the bond that breaks after a dash, or as atoms 1 and 2 of its SMILES, and one step's rate isn't a film's etch rate. The functionals' values are def2-TZVPD single points by PySCF 2.15.1, in SMD water unless another continuum is named, on B3LYP-D4's structures, which a learned potential proposed, and with B3LYP-D4's vibrations. Any CCSD(T) is Psi4 1.11's DLPNO, with MP2's correction to the basis limit and ωB97M-V's solvation. The separate reactants are the cluster alone, and the etchant with its waters, each at 1 mol/L but for water, which is pure. Every method's barrier is along the path whose top is the lowest found by ωB97M-V, though it may start from a minimum beside that path, and every method's highest free energy is on that same path, which needn't be the lowest by the other methods. These calculations missed their check against measurements. ωB97M-V's barriers are 13 kJ/mol (17%) off on average for molecules in water, and order 49 of 53 clearly different pairs rightly, but its differences are about as far off as the measured ones are large. Against films' etch rates it's 27 kJ/mol (30%) off for Si, Ge and their compounds, and 44 (54%) too low for metals' oxides. It orders only 24 of 35 clear pairs of films rightly, and wrongly makes nitride faster than silica in dilute HF, and Ge slower than Si in H₂O₂."], "members": [{"member": "GeH₂(OH)–SGeH₃", "ωB97M-V": 92.7, "PBE0-D3(BJ)": 82.9, "r²SCAN-D4": 77.3, "LC-ωPBE-D3(BJ)": 94.1, "ωB97M-V in C-PCM": 90.8}, {"member": "GeH₂(OH)–SeGeH₃", "ωB97M-V": 74.2, "PBE0-D3(BJ)": 67.8, "r²SCAN-D4": 62.9, "LC-ωPBE-D3(BJ)": 74.2, "ωB97M-V in C-PCM": 79.9}, {"member": "GeH₂(OH)–TeGeH₃", "ωB97M-V": 67.7, "PBE0-D3(BJ)": 60.8, "r²SCAN-D4": 55.9, "LC-ωPBE-D3(BJ)": 66.4, "ωB97M-V in C-PCM": 70.4}], "agreement": {"margin": 4.0, "all methods": {"on_each_member's_sign": {"agree": 3, "disagree": 0}, "on_each_pair's_order": {"agree": 3, "disagree": 0}}, "PBE0-D3(BJ) against ωB97M-V": {"on_each_member's_sign": {"agree": 3, "disagree": 0}, "on_each_pair's_order": {"agree": 3, "disagree": 0}, "mean_difference": -7.7, "mean_absolute_difference_as_percent_of_the_mean_size": 9.8, "mean_absolute_difference_in_changes_between_members_as_percent_of_their_mean_size": 13.6}, "r²SCAN-D4 against ωB97M-V": {"on_each_member's_sign": {"agree": 3, "disagree": 0}, "on_each_pair's_order": {"agree": 3, "disagree": 0}, "mean_difference": -12.8, "mean_absolute_difference_as_percent_of_the_mean_size": 16.4, "mean_absolute_difference_in_changes_between_members_as_percent_of_their_mean_size": 16.4}, "LC-ωPBE-D3(BJ) against ωB97M-V": {"on_each_member's_sign": {"agree": 3, "disagree": 0}, "on_each_pair's_order": {"agree": 3, "disagree": 0}, "mean_difference": 0.0333, "mean_absolute_difference_as_percent_of_the_mean_size": 1.2, "mean_absolute_difference_in_changes_between_members_as_percent_of_their_mean_size": 10.8}, "ωB97M-V in C-PCM against ωB97M-V": {"on_each_member's_sign": {"agree": 3, "disagree": 0}, "on_each_pair's_order": {"agree": 3, "disagree": 0}, "mean_difference": 2.17, "mean_absolute_difference_as_percent_of_the_mean_size": 4.4, "mean_absolute_difference_in_changes_between_members_as_percent_of_their_mean_size": 30.4}}}, {"quantity": "the free energy of the whole reaction with the neutral reagent, between separate molecules with no explicit water at 25 °C, in kJ/mol", "methods_and_checks": ["Each cluster is a free molecule, whose name gives the bond that breaks after a dash, or as atoms 1 and 2 of its SMILES, and one step's rate isn't a film's etch rate. The functionals' values are def2-TZVPD single points by PySCF 2.15.1, in SMD water unless another continuum is named, on B3LYP-D4's structures, which a learned potential proposed, and with B3LYP-D4's vibrations. Any CCSD(T) is Psi4 1.11's DLPNO, with MP2's correction to the basis limit and ωB97M-V's solvation. The separate reactants are the cluster alone, and the etchant with its waters, each at 1 mol/L but for water, which is pure.", "Against eight measured equilibria, ωB97M-V's net reactions are 28 kJ/mol (109%) too favourable for the four in which HF replaces a borate's OH, and 6 (47%) off on average for the rest."], "members": [{"member": "GeH₂(OH)–SGeH₃", "ωB97M-V": 7.0, "PBE0-D3(BJ)": 15.7, "r²SCAN-D4": 8.8, "LC-ωPBE-D3(BJ)": 9.9, "CCSD(T)": 10.9, "ωB97M-V in C-PCM": 5.1}, {"member": "GeH₂(OH)–SeGeH₃", "ωB97M-V": 15.0, "PBE0-D3(BJ)": 24.8, "r²SCAN-D4": 16.7, "LC-ωPBE-D3(BJ)": 17.6, "CCSD(T)": 19.9, "ωB97M-V in C-PCM": 14.6}, {"member": "GeH₂(OH)–TeGeH₃", "ωB97M-V": 16.5, "PBE0-D3(BJ)": 28.8, "r²SCAN-D4": 19.6, "LC-ωPBE-D3(BJ)": 19.8, "CCSD(T)": 22.8, "ωB97M-V in C-PCM": 15.9}], "agreement": {"margin": 4.0, "all methods": {"on_each_member's_sign": {"agree": 3, "disagree": 0}, "on_each_pair's_order": {"agree": 2, "disagree": 0, "too_close_to_tell": 1}}, "PBE0-D3(BJ) against ωB97M-V": {"on_each_member's_sign": {"agree": 3, "disagree": 0}, "on_each_pair's_order": {"agree": 2, "disagree": 0, "too_close_to_tell": 1}, "mean_difference": 10.3, "mean_absolute_difference_as_percent_of_the_mean_size": 80.0, "mean_absolute_difference_in_changes_between_members_as_percent_of_their_mean_size": 37.9}, "r²SCAN-D4 against ωB97M-V": {"on_each_member's_sign": {"agree": 3, "disagree": 0}, "on_each_pair's_order": {"agree": 2, "disagree": 0, "too_close_to_tell": 1}, "mean_difference": 2.2, "mean_absolute_difference_as_percent_of_the_mean_size": 17.1, "mean_absolute_difference_in_changes_between_members_as_percent_of_their_mean_size": 14.7}, "LC-ωPBE-D3(BJ) against ωB97M-V": {"on_each_member's_sign": {"agree": 3, "disagree": 0}, "on_each_pair's_order": {"agree": 2, "disagree": 0, "too_close_to_tell": 1}, "mean_difference": 2.93, "mean_absolute_difference_as_percent_of_the_mean_size": 22.9, "mean_absolute_difference_in_changes_between_members_as_percent_of_their_mean_size": 7.4}, "CCSD(T) against ωB97M-V": {"on_each_member's_sign": {"agree": 3, "disagree": 0}, "on_each_pair's_order": {"agree": 2, "disagree": 0, "too_close_to_tell": 1}, "mean_difference": 5.03, "mean_absolute_difference_as_percent_of_the_mean_size": 39.2, "mean_absolute_difference_in_changes_between_members_as_percent_of_their_mean_size": 25.3}, "ωB97M-V in C-PCM against ωB97M-V": {"on_each_member's_sign": {"agree": 3, "disagree": 0}, "on_each_pair's_order": {"agree": 2, "disagree": 0, "too_close_to_tell": 1}, "mean_difference": -0.967, "mean_absolute_difference_as_percent_of_the_mean_size": 7.5, "mean_absolute_difference_in_changes_between_members_as_percent_of_their_mean_size": 15.8}}}]}